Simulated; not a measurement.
{"material": "amorphous SiO₂/largely crystalline HfO₂ with an oxide layer of 75% Y and 25% W", "family": "dipole layers between amorphous silica and largely crystalline hafnia", "design": {"dopant": "Y", "codopant": "W", "share": 25}, "added_cations_1e14_per_cm2": {"W": 1.81, "Y": 5.44}, "method": "Learned potentials made this structure. NEP89 quenched the two films, and PET-MAD relaxed them, and then, with every mass set to 25 u, melted the middle of the stack at 5000 K, held it at 3200 K for 4.5 ps, cooled it to 1400 K in 9 ps and then to 100 K, and relaxed it. r²SCAN at 500 eV (PAW, Γ point, dipole correction) then relaxed it for up to 12 steps, towards 0.12 eV/Å. Atoms tagged 0 stayed where the potentials put them, and those tagged 2 moved as one body. The undoped stacks' and crystalline oxides' values were calculated beforehand in the DFT code, with the same PAW files. A threshold shift is the vacuum step of a blank, which is the same stack with a layer of HfO₂, less this stack's.", "check_against_measurements": "This method missed its check: for six elements, differences between mean shifts were 0.32 V off, where 0.25 was allowed and predicting no change gives 0.44. That supports a large change's direction, and not its size. The other quantities are unchecked. No measured shift was compared for W. Measured with Y alone, in other stacks: −0.14 V for 0.1 nm of its oxide, and −0.22 V for 0.7 nm (Zheng et al., IEEE Transactions on Electron Devices, 2022).", "limits": "There is no silicon channel, gate metal or fixed charge, and the layer was put at the interface by hand. The potentials have no explicit long-range electrostatics. PET-MAD's energies favour large dipoles more than r²SCAN's do, so it probably exaggerates differences between layers. The slab's free faces can set its gap. The melt's height is fixed by an assumed volume for each oxide, which the added thickness mostly repeats.", "note": "This is one small glass. Its step scatters from glass to glass by 0.6 to 1.2 V, depending on the layer, so only the mean of many is a prediction. A state's shares are as the DFT code divides it among the atoms, and another division would give other shares.", "zero_of_the_shifts": "The blank only adds HfO₂ to HfO₂, which should shift nothing, yet its vacuum step lies 0.26 ± 0.05 V from that of the stack with no layer, for an unknown cause. So the zero of these shifts is unsure by about that much, and those from the blank were mostly more negative than the measured ones.", "threshold_shift_of_all_cells_V": {"mean": -0.401, "standard_error": 0.072, "cells": 128, "mean_from_the_stack_with_no_layer": -0.137}, "r2SCAN": {"vacuum_step_hafnia_less_silica_eV": -0.79, "slab_gap_eV": 3.861, "highest_filled_state_shares": {"Si": 0.0, "O": 0.94, "Hf": 0.03, "Y": 0.02, "W": 0.0}, "lowest_empty_state_shares": {"Si": 0.0, "O": 0.42, "Hf": 0.02, "Y": 0.07, "W": 0.5}, "threshold_shift_V": -1.005, "largest_force_left_eV_per_angstrom": 0.429, "dopants": {"W": {"effective_coordination_number": 4.05, "oxygen_bond_angstrom": 1.787, "share_of_its_oxygens_on_Si": 0.0, "share_of_its_oxygens_on_Hf": 0.12}, "Y": {"effective_coordination_number": 5.4, "oxygen_bond_angstrom": 2.264, "share_of_its_oxygens_on_Si": 0.08, "share_of_its_oxygens_on_Hf": 0.65}}, "Si_O_Si_bridges": 47, "oxygens_on_one_Si": 2, "O_O_bonds": 0}, "structure_from_the_learned_potentials": {"cell_angstrom": [10.5, 10.5, 30.0], "elements": "Si O O Si O O Si O O O O O O O O O O O Si Si O Si O O O O Si Si O O Si O O Si Si O Si O Si Si O O O O Si Si O O O O O O O Si Si O O O Si Si Si O O Si O O O Si O O O Si O O O O Hf O O O O Hf O O O O Hf O O O O O O Hf O Hf O O Hf O O O O Hf Hf Hf Hf Hf O Hf Hf Hf Hf O Hf Hf Hf O Hf O O O O Hf O Hf O O O O O O O O O O Hf O O Hf O Hf O O Y O O O Y O Y Y W O O Y O Y O O O O O O O O W", "tags": "00100110100011011001000010011011101100100111100001101101110010010111010111121121111211222212122221221222112121112122112211122111221212221122211211111111111111111111111", "positions_angstrom": [[9.808, 4.388, 6.178], [6.827, 3.411, 7.971], [2.798, 10.486, 16.857], [0.954, 9.727, 6.625], [6.502, 7.398, 5.629], [4.895, 6.714, 10.05], [3.005, 4.498, 9.319], [2.878, 5.903, 8.534], [8.698, 7.427, 9.968], [0.759, 0.532, 5.639], [5.803, 4.938, 6.181], [9.678, 7.114, 7.633], [5.305, 5.513, 12.402], [4.301, 1.007, 11.703], [9.866, 4.404, 7.792], [3.03, 8.349, 9.379], [9.576, 1.383, 12.096], [4.779, 7.23, 7.466], [6.358, 0.833, 6.613], [8.708, 0.161, 11.373], [8.28, 4.0, 5.783], [10.03, 7.358, 6.07], [0.396, 3.266, 5.685], [7.738, 0.859, 7.512], [6.336, 4.426, 10.294], [0.888, 8.255, 5.944], [6.811, 3.658, 6.375], [10.038, 6.896, 10.727], [2.317, 9.884, 11.367], [4.859, 0.7, 7.329], [0.102, 4.187, 9.192], [3.202, 7.344, 11.869], [6.006, 2.849, 12.362], [3.263, 0.778, 7.763], [5.82, 3.35, 9.206], [3.234, 4.854, 10.907], [3.914, 7.117, 8.809], [10.159, 9.804, 7.647], [5.853, 1.486, 11.458], [6.037, 6.415, 6.824], [4.265, 3.652, 8.79], [4.736, 0.213, 18.898], [5.919, 1.894, 9.883], [1.642, 3.722, 9.039], [4.179, 6.104, 11.388], [0.844, 1.93, 6.49], [7.196, 6.24, 7.983], [6.655, 10.052, 5.632], [10.175, 5.834, 5.503], [1.665, 1.928, 11.466], [0.08, 5.601, 9.968], [2.39, 1.992, 7.053], [0.821, 7.883, 10.923], [2.849, 0.874, 10.968], [7.415, 8.677, 6.026], [9.272, 9.31, 11.961], [9.998, 3.094, 10.217], [3.093, 0.954, 9.371], [9.21, 0.554, 8.159], [8.287, 7.394, 8.401], [0.112, 2.495, 11.602], [6.299, 2.237, 5.768], [8.869, 8.301, 5.382], [2.376, 8.366, 10.864], [10.222, 1.77, 7.69], [7.874, 4.674, 12.373], [7.09, 0.465, 11.693], [6.375, 4.356, 11.906], [7.6, 8.695, 7.669], [8.976, 0.361, 9.748], [2.43, 9.941, 7.293], [9.334, 4.958, 12.961], [6.109, 9.29, 17.288], [7.898, 4.691, 18.949], [6.162, 5.7, 20.994], [6.215, 9.018, 24.607], [7.932, 1.612, 20.53], [2.733, 0.241, 20.882], [2.717, 9.021, 24.609], [4.211, 2.775, 18.548], [0.579, 8.113, 19.113], [2.755, 4.045, 19.197], [9.291, 5.043, 14.544], [4.461, 6.615, 22.604], [8.317, 8.427, 20.189], [2.777, 2.722, 20.699], [4.46, 2.617, 24.181], [9.713, 6.579, 24.566], [0.963, 9.34, 22.795], [2.713, 3.766, 24.618], [1.895, 4.904, 16.534], [6.211, 1.324, 24.551], [9.571, 2.748, 20.233], [2.714, 10.455, 23.075], [0.956, 1.369, 22.596], [6.215, 10.456, 23.079], [4.459, 1.365, 22.595], [0.861, 0.241, 18.926], [9.714, 10.459, 23.081], [9.715, 9.023, 24.613], [9.746, 5.639, 20.784], [4.464, 9.338, 22.79], [7.964, 1.368, 22.599], [4.465, 7.871, 24.185], [0.974, 1.585, 20.39], [9.689, 9.612, 19.176], [0.961, 2.617, 24.186], [9.973, 4.272, 18.758], [6.208, 3.766, 24.608], [1.067, 6.74, 20.512], [7.877, 6.4, 20.224], [6.014, 3.871, 18.411], [7.966, 7.872, 24.186], [4.792, 8.225, 19.487], [6.212, 5.206, 23.084], [2.712, 5.207, 23.091], [4.322, 6.631, 20.548], [2.933, 7.675, 17.438], [0.964, 7.873, 24.19], [9.711, 1.327, 24.556], [6.994, 7.446, 15.701], [1.106, 2.95, 18.788], [1.9, 9.687, 14.138], [9.713, 5.209, 23.092], [7.967, 6.617, 22.603], [1.199, 6.701, 17.01], [9.749, 0.242, 20.963], [6.23, 0.109, 20.988], [7.964, 4.091, 22.798], [7.967, 9.34, 22.793], [2.701, 5.336, 20.966], [2.714, 6.578, 24.562], [6.619, 2.469, 17.283], [2.709, 1.324, 24.546], [0.962, 4.093, 22.803], [6.216, 6.576, 24.556], [6.515, 9.284, 19.286], [4.359, 5.421, 18.901], [4.459, 4.088, 22.793], [7.962, 2.62, 24.185], [9.711, 3.768, 24.618], [4.478, 1.502, 20.398], [4.133, 1.063, 14.8], [0.959, 6.62, 22.608], [0.505, 3.804, 15.424], [8.902, 9.204, 17.303], [9.788, 6.418, 12.298], [0.693, 7.193, 15.202], [5.125, 7.074, 17.314], [9.757, 6.17, 17.651], [0.162, 8.41, 13.514], [5.353, 0.884, 16.801], [7.74, 9.115, 15.905], [6.242, 2.691, 20.277], [9.539, 3.648, 16.93], [2.755, 9.362, 19.002], [6.932, 0.087, 15.321], [8.119, 5.516, 16.446], [10.49, 3.778, 12.681], [1.349, 1.84, 15.057], [8.982, 8.993, 14.648], [6.015, 5.131, 16.83], [7.941, 0.347, 19.003], [1.251, 5.486, 18.963], [2.672, 7.872, 20.72], [6.876, 7.17, 18.66], [2.507, 0.492, 15.185]]}, "structure_after_r2SCAN": {"cell_angstrom": [10.5, 10.5, 30.0], "elements": "Si O O Si O O Si O O O O O O O O O O O Si Si O Si O O O O Si Si O O Si O O Si Si O Si O Si Si O O O O Si Si O O O O O O O Si Si O O O Si Si Si O O Si O O O Si O O O Si O O O O Hf O O O O Hf O O O O Hf O O O O O O Hf O Hf O O Hf O O O O Hf Hf Hf Hf Hf O Hf Hf Hf Hf O Hf Hf Hf O Hf O O O O Hf O Hf O O O O O O O O O O Hf O O Hf O Hf O O Y O O O Y O Y Y W O O Y O Y O O O O O O O O W", "tags": "00100110100011011001000010011011101100100111100001101101110010010111010111121121111211222212122221221222112121112122112211122111221212221122211211111111111111111111111", "positions_angstrom": [[9.808, 4.388, 6.178], [6.827, 3.411, 7.971], [2.27, 10.983, 16.806], [0.954, 9.727, 6.625], [6.502, 7.398, 5.629], [4.889, 6.712, 10.049], [3.001, 4.5, 9.322], [2.878, 5.903, 8.534], [8.688, 7.391, 9.966], [0.759, 0.532, 5.639], [5.803, 4.938, 6.181], [9.678, 7.114, 7.633], [5.3, 5.556, 12.407], [4.239, 1.056, 11.705], [9.866, 4.404, 7.792], [3.025, 8.342, 9.39], [9.53, 1.353, 12.066], [4.779, 7.23, 7.466], [6.358, 0.833, 6.613], [8.593, 0.198, 11.34], [8.28, 4.0, 5.783], [10.03, 7.358, 6.07], [0.396, 3.266, 5.685], [7.738, 0.859, 7.512], [6.352, 4.447, 10.296], [0.888, 8.255, 5.944], [6.811, 3.658, 6.375], [10.017, 6.881, 10.771], [2.307, 9.877, 11.381], [4.859, 0.7, 7.329], [0.082, 4.172, 9.202], [3.169, 7.338, 11.865], [5.945, 2.905, 12.358], [3.263, 0.778, 7.763], [5.822, 3.375, 9.212], [3.247, 4.849, 10.906], [3.914, 7.117, 8.809], [10.159, 9.804, 7.647], [5.779, 1.543, 11.464], [6.037, 6.415, 6.824], [4.265, 3.652, 8.79], [4.032, 0.91, 18.847], [5.885, 1.92, 9.887], [1.632, 3.732, 9.051], [4.164, 6.118, 11.388], [0.844, 1.93, 6.49], [7.196, 6.24, 7.983], [6.655, 10.052, 5.632], [10.175, 5.834, 5.503], [1.596, 1.904, 11.452], [0.027, 5.552, 10.035], [2.39, 1.992, 7.053], [0.775, 7.9, 10.849], [2.798, 0.871, 10.966], [7.415, 8.677, 6.026], [9.027, 9.278, 11.888], [9.956, 3.023, 10.145], [3.069, 0.945, 9.368], [9.21, 0.554, 8.159], [8.287, 7.394, 8.401], [0.046, 2.494, 11.569], [6.299, 2.237, 5.768], [8.869, 8.301, 5.382], [2.33, 8.359, 10.867], [10.222, 1.77, 7.69], [7.855, 4.718, 12.406], [7.004, 0.513, 11.696], [6.372, 4.4, 11.911], [7.6, 8.695, 7.669], [8.923, 0.356, 9.733], [2.43, 9.941, 7.293], [9.333, 4.956, 13.005], [5.451, 9.924, 17.212], [7.077, 5.26, 19.226], [5.384, 6.429, 20.996], [5.458, 9.729, 24.582], [7.151, 2.273, 20.51], [1.985, 0.932, 20.836], [1.959, 9.732, 24.584], [3.472, 3.482, 18.451], [-0.132, 8.763, 19.025], [2.002, 4.756, 19.032], [9.249, 5.038, 14.588], [3.704, 7.326, 22.58], [7.623, 9.11, 20.132], [1.985, 3.42, 20.549], [3.702, 3.329, 24.156], [8.956, 7.29, 24.541], [0.206, 10.051, 22.771], [1.956, 4.477, 24.594], [1.221, 5.478, 16.784], [5.454, 2.036, 24.527], [8.863, 3.381, 20.308], [1.956, 11.166, 23.051], [0.198, 2.081, 22.571], [5.458, 11.167, 23.054], [3.702, 2.076, 22.57], [0.135, 0.925, 18.858], [8.957, 11.171, 23.057], [8.958, 9.734, 24.589], [9.004, 6.329, 20.839], [3.707, 10.049, 22.765], [7.206, 2.08, 22.575], [3.708, 8.583, 24.161], [0.235, 2.246, 20.344], [8.949, 10.292, 19.132], [0.204, 3.329, 24.161], [9.096, 4.96, 18.942], [5.451, 4.477, 24.584], [0.327, 7.447, 20.537], [7.125, 7.09, 20.241], [5.324, 4.562, 18.324], [7.209, 8.583, 24.161], [3.99, 8.922, 19.401], [5.454, 5.917, 23.06], [1.955, 5.918, 23.066], [3.585, 7.312, 20.497], [2.128, 8.244, 17.386], [0.207, 8.585, 24.166], [8.954, 2.038, 24.532], [6.565, 8.178, 15.502], [0.298, 3.62, 18.615], [1.35, 9.857, 14.207], [8.956, 5.92, 23.067], [7.209, 7.329, 22.579], [0.381, 7.289, 17.224], [9.024, 0.895, 20.92], [5.498, 0.79, 20.955], [7.207, 4.803, 22.774], [7.21, 10.052, 22.768], [1.968, 6.044, 20.907], [1.956, 7.29, 24.537], [5.86, 3.113, 17.224], [1.952, 2.035, 24.522], [0.205, 4.804, 22.779], [5.459, 7.287, 24.532], [5.756, 9.967, 19.232], [3.647, 6.105, 18.812], [3.702, 4.8, 22.769], [7.204, 3.331, 24.161], [8.954, 4.48, 24.593], [3.712, 2.206, 20.33], [3.359, 1.575, 14.639], [0.202, 7.332, 22.583], [-0.062, 3.887, 16.146], [8.263, 9.957, 17.221], [9.746, 6.462, 12.359], [-0.592, 7.604, 15.53], [4.463, 7.739, 17.279], [8.813, 6.827, 17.919], [-0.473, 8.693, 13.692], [4.649, 1.504, 16.718], [7.194, 9.862, 15.752], [5.47, 3.339, 20.211], [8.638, 4.342, 17.115], [2.021, 10.014, 18.982], [6.236, 0.761, 15.229], [7.742, 6.214, 16.192], [10.42, 3.803, 12.565], [0.533, 2.018, 15.117], [8.502, 9.926, 14.552], [5.6, 5.906, 16.824], [7.206, 1.021, 18.967], [0.417, 6.143, 19.032], [1.926, 8.57, 20.704], [6.053, 7.874, 18.753], [1.846, 0.822, 15.125]]}, "run_times": ["melt and quench of 2 cells with the learned potential PET-MAD, 64 runs (167 atoms): 2,083 to 6,681 s each on 4 vCPUs (AMD EPYC, Intel Xeon).", "r²SCAN relaxation, 128 runs (167 atoms): 107 to 625 s each on 16 vCPUs (AMD EPYC, Intel Xeon).", "HSE06 single point, 4 runs (167 atoms): 434 to 575 s each on 16 vCPUs (AMD EPYC)."]}